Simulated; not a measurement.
{"formula": "SnO2", "space_group": "P4_2/mnm", "property": "the electronic and static permittivities, Born charges and optical vibrations at Γ", "method": {"name": "the dielectric response, starting from the crystal as relaxed in RPBE", "program": "our DFT code", "run_in": "RPBE", "as_run": ["Our DFT code calculated the response to a field and the vibrations at Γ by perturbation theory in RPBE, for the relaxed crystal."], "by_quantity": ["birefringence: RPBE, of the electrons alone, at long wavelengths; in size", "refractive index: RPBE, of the electrons alone, at long wavelengths"], "in_general": "Perturbation theory gives the electronic permittivity and, except in most magnets, the Born charges. Where it can't take the ground state's functional, another stands in. Harmonic vibrations give the ions' part. Against measurements, r²SCAN's electronic permittivity was typically 5% off (HSE06's 2%), at worst 31% high or 66% low, and the top frequency 3%. Across 120 crystals, r²SCAN's static permittivity was typically 4% off below 20, and 21% above. Our DFT code gives the electrons' response and force constants. A repeat uses VASP. Our own scripts take slopes where runs give only forces or Berry phases, impose symmetry and sum rules, find the modes, and apply Gonze and Lee's formulas.", "caveats": ["In our tests r²SCAN's ε∞ was 7% above measurement in GaAs, but 29% in Cu₂O, whose band edge has d states."]}, "notes": ["Our DFT code calculated the response to a field and the vibrations at Γ by perturbation theory in RPBE, for the relaxed crystal."], "caution": "Some of these results are doubtful; see the notes after them.", "structure": {"cell": {"a": 4.875, "c": 3.251}, "sites": [["Sn", "2a", 0, 0, 0], ["O", "4f", 0.3069, 0.3069, 0]], "relaxed_in": "RPBE", "starting_structure": "a measured one from the Crystallography Open Database"}, "values": {"electronic_permittivity": 4.96, "static_permittivity": 13.5, "refractive_index": 2.228, "birefringence": 0.055, "lowest_optical_vibration_at_Γ_in_cm⁻¹": 115, "highest_vibration_at_Γ_without_the_longitudinal_shift_in_cm⁻¹": 687, "highest_vibration_at_Γ_with_the_longitudinal_shift_in_cm⁻¹": 687}, "notes_on_the_results": {"notes": ["Electronic permittivity ε∞, with the ions held: 4.88 in the plane of a and b and 5.13 along c, with a mean of 4.96. Well below the gap and above the vibrations, the mean gives a refractive index of 2.228, and the birefringence is 0.055, with the higher index for a field along c. In RPBE, whose gaps are usually too narrow, the least direct gap is only 0.55 eV, so the index and the figures that follow from it may be too large. In our tests r²SCAN's ε∞ was 7% above measurement in GaAs, but 29% in Cu₂O, whose band edge has d states.", "Born charges in e, as means over directions: Sn +4.32 (principal values +3.58, +4.59 and +4.79), O −2.16 (principal values −2.91, −2.29 and −1.28).", "Static permittivity, with the ions free and the cell held: 14.6 in the plane of a and b and 11.2 along c, with a mean of 13.5. Of the 8.50 that the ions add to the mean, 4.02 comes from the vibration at 220 cm⁻¹ (kinetic energy 81% O and 19% Sn), 2.03 from that at 418 cm⁻¹ (79% O and 21% Sn) and 1.46 from that at 527 cm⁻¹ (92% O). The polar vibrations' mean frequency, weighted by what each adds and taken over inverse squares, is 271 cm⁻¹.", "Optical vibrations at Γ, without the longitudinal shift, in cm⁻¹: 115, 139, 220* (×2), 250* (×2), 340, 418*, 425 (×2), 514, 527* (×2), 565, 687. Those marked * are infrared-active. The lowest one's kinetic energy is 100% O, and the highest one's 100% O. With the field that a long polar wave brings, the polar vibrations reach 660 cm⁻¹ at most, so the highest frequency is still the 687 of one that isn't polar."], "on_the_method": {"caveats": ["In RPBE, whose gaps are usually too narrow, the least direct gap is only 0.55 eV, so the index and the figures that follow from it may be too large."]}}, "run_times": {"this_calculation": ["Our DFT code, RPBE DFPT Γ-point phonons, permittivity and Born charges with their ground state (6 atoms, 504 k-points, 2,016-point k-mesh for the field's response in a reduced basis): 2.2 min on 16 vCPUs (Intel Xeon)."]}}